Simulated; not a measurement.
{"formula": "Ba2CaWN4", "space_group": "Pmmn", "property": "refractive index and optical absorption", "method": {"name": "r²SCAN by independent particles, moved to HSE06's gap, without excitons, local fields, phonons or spin–orbit coupling", "program": "dft", "known_error": "In our tests on 54 crystals with direct gaps over 1.2 eV, it missed the refractive index measured below the gap by 3% on average, while Abbe numbers were about a quarter too high, and absorption near the edge was often only half the measured."}, "notes": ["If p, d or f levels of W form a band edge, spin–orbit coupling mixes them, which can brighten a weak or forbidden transition, though not one that parity forbids, and can shrink the spread between polarisations.", "The onsets share the error of HSE06's gap. In our tests on 150 semiconductors to which it gave 1 to 4 eV, HSE06 missed the measured gap by 0.3 eV on average, and was up to about 1 eV too narrow in ionic ones.", "Coordinates of k are in the reciprocal axes of the conventional cell.", "The remaining notes are on the crystal's structure and ground state.", "The gap in r²SCAN is typically 20 to 30% too narrow, by our tests."], "structure": {"origin_choice": 2, "cell": {"a": 6.203, "b": 7.76, "c": 6.457}, "sites": [["Ba", "4e", 0.25, 0.0031, 0.2346], ["Ca", "2a", 0.25, 0.25, 0.7723], ["W", "2b", 0.25, 0.75, 0.7974], ["N", "4e", 0.25, 0.5437, 0.6465], ["N", "4f", 0.5109, 0.25, 0.0248]], "relaxed_in": "r²SCAN", "starting_structure": "a calculated one from the Alexandria database"}, "values": {"refractive_index_at_long_wavelengths": 2.31, "electronic_permittivity": 5.33, "refractive_index_at_589_nm": 2.43, "refractive_index_at_589_nm_by_polarisation": {"along a": 2.41, "along b": 2.44, "along c": 2.43}, "birefringence_at_long_wavelengths": 0.029, "birefringence_at_589_nm": 0.034, "abbe_number": null, "onset_of_direct_absorption_at_1_per_μm_eV": 3.22, "onset_above_band_gap_eV": 0.89, "onset_of_direct_absorption_at_10_per_μm_eV": 3.88, "direct_absorption_at_589_nm_per_μm": 0, "efficiency_of_an_ideal_solar_cell_0.5_μm_thick_by_direct_absorption_percent": 4.0}, "ground_state": {"method": "r²SCAN", "program": "dft", "energy_above_hull_meV_per_atom": 63, "magnetic_order": "none"}, "notes_on_the_results": {"notes": ["Every transition is moved up by 0.66 eV, which makes the least direct gap 2.56 eV, as in HSE06. The band gap in HSE06 is 2.33 eV, and without phonons nothing is absorbed between the two.", "The transition across r²SCAN's least direct gap, at a point near k = (0, 0, 0.17), is weak: its Kane energy 2|p|²/m is 0.02 eV, as a mean over polarisations (0.00 along a, 0.05 along b and 0.00 along c). The first transition at that point whose mean Kane energy is 1 eV or more lies 1.80 eV higher.", "Direct absorption that is under 1 per μm, but can still matter in a thick piece, begins at the least direct gap of 2.56 eV.", "Some polarisation reaches 1 per μm at 2.81 eV, and at 3.37 eV all of them do, a spread of 0.55 eV. By axis, it is first reached at 3.30 eV along a, 2.81 eV along b and 3.37 eV along c.", "Up to 10 eV, the mean ε₂, smoothed by 0.1 eV, has peaks of 7.5 at 5.2 eV and 6.9 at 6.8 eV.", "The mean index rises by 0.1040 from 656 to 486 nm, for an Abbe number of 13.7, which doesn't count, since the crystal absorbs at or near those wavelengths.", "Sunlight (AM1.5G) offers 8.5 mA/cm² above the band gap of 2.33 eV, of which a film 500 nm thick on a mirror, with no reflection at its front, absorbs 2.2 by direct transitions. With only the radiative loss of a perfect absorber with that gap, a film's efficiency would be 4.0%.", "The remaining notes are on the crystal's structure and ground state.", "The crystal lies 63 meV per atom above another structure of this formula, one built by analogy with a form of Ba₂CaMoN₄, in space group Pbca.", "Another structure of this formula, a measured one (COD 8101305) in space group Fddd, lies 52 meV per atom below the crystal."]}, "run_times": {"this_property": ["HSE06 single point with band energies (16 atoms, 36 k-points, bands at 5 k-points): 22 s on 16 vCPUs (AMD EPYC).", "r²SCAN single point with independent-particle optics (16 atoms, 72 k-points, 36-point k-mesh for the optics, 165 bands, k·p interpolation between the k-points): 83 s on 4 vCPUs (Intel Xeon).", "r²SCAN single point with independent-particle optics (16 atoms, 72 k-points, 1 k-point for the optics, 66 empty bands): 25 s on 4 vCPUs (AMD EPYC).", "Together these used 13 vCPU-minutes."]}}